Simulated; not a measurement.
{"material": "amorphous Si₉₂Ge₈ oxide", "nominal_atomic_percent": {"Ge": 2.67, "O": 66.67, "Si": 30.67}, "how_its_cells_were_made": "The learned potential PET-MAD-S 1.6 cooled 6 melts of about 100 atoms (starting temperature 4200 to 4500 K) at 93 to 99 K/ps, with its pressure corrected to DFT's, to 45% of their starting temperature, and then to 300 K in a few ps. VASP, in r²SCAN+rVV10 without spin, then relaxed each glass's atoms and volume at 0 K. Springs kept the hot anions from pairing. So fast a quench leaves more disorder than a real glass has, and the composition may really crystallise or unmix.", "cell": "Number 3 of 6. One cell's values scatter about the glass's.", "atoms_in_the_cell": {"Ge": 3, "O": 66, "Si": 30}, "structure": {"method": "A learned potential's quench, last relaxed in r²SCAN+rVV10 by our DFT code.", "cubic_cell_side_angstrom": 11.295, "positions_angstrom": {"Ge": [[10.74, 3.27, 0.35], [7.83, 6.75, 4.22], [3.8, 2.69, 10.9]], "O": [[2.77, 2.03, 9.65], [11.04, 0.48, 3.36], [3.83, 6.19, 4.43], [10.15, 2.19, 1.57], [0.41, 11.13, 9.75], [8.49, 8.17, 9.76], [3.08, 2.3, 1.16], [2.87, 4.53, 2.5], [0.63, 1.8, 8.08], [9.75, 2.88, 4.05], [8.88, 6.88, 5.6], [2.09, 3.96, 7.91], [0.39, 6.74, 0.04], [4.43, 3.61, 4.37], [9.56, 0.63, 8.61], [6.18, 7.11, 4.65], [5.51, 2.29, 10.95], [8.15, 5.13, 3.61], [7.09, 2.87, 4.44], [2.07, 6.36, 6.71], [7.5, 0.01, 7.24], [2.04, 7.84, 2.51], [9.18, 7.23, 0.78], [11.02, 5.31, 6.19], [10.59, 2.36, 10.21], [2.96, 1.57, 7.03], [7.17, 0.5, 9.8], [1.01, 2.68, 2.97], [4.97, 11.14, 0.0], [0.71, 7.12, 4.59], [5.93, 10.17, 2.26], [10.32, 9.47, 11.16], [3.14, 7.05, 10.96], [9.43, 6.42, 7.98], [8.43, 10.71, 3.01], [4.0, 5.67, 8.33], [1.08, 3.83, 0.62], [4.26, 8.61, 9.04], [8.69, 4.34, 6.06], [1.87, 4.61, 4.84], [10.14, 9.87, 4.79], [11.06, 8.94, 2.71], [1.5, 6.25, 9.16], [10.89, 8.6, 8.77], [6.39, 8.97, 7.6], [7.85, 9.53, 0.66], [3.32, 10.07, 1.86], [4.39, 10.62, 7.24], [5.87, 3.71, 6.55], [7.23, 0.78, 1.06], [11.01, 6.26, 2.4], [5.15, 1.36, 5.57], [5.26, 1.76, 8.16], [9.86, 4.77, 0.4], [7.51, 9.68, 5.25], [5.03, 8.62, 0.37], [8.92, 9.01, 7.31], [5.55, 6.54, 10.2], [4.06, 8.73, 3.96], [4.34, 8.04, 6.4], [1.65, 10.04, 3.98], [6.09, 4.23, 9.07], [8.42, 8.14, 3.35], [7.74, 2.47, 8.12], [1.52, 8.83, 10.33], [3.93, 4.4, 10.62]], "Si": [[0.53, 7.51, 3.03], [4.79, 9.07, 7.58], [2.14, 2.37, 8.18], [4.5, 7.76, 10.43], [4.45, 0.93, 6.99], [4.91, 5.19, 9.58], [3.29, 4.73, 4.06], [4.77, 10.0, 1.14], [8.94, 8.6, 11.26], [4.63, 7.52, 4.88], [7.41, 10.62, 1.77], [10.42, 6.21, 0.88], [9.42, 7.99, 8.44], [2.77, 9.18, 3.1], [6.23, 0.86, 11.07], [1.08, 5.86, 5.54], [7.58, 9.75, 6.86], [2.01, 3.33, 1.85], [1.63, 7.21, 10.45], [8.45, 3.78, 4.53], [2.41, 5.54, 8.05], [5.63, 2.88, 5.17], [9.49, 5.7, 6.51], [10.79, 2.05, 3.06], [0.13, 9.56, 9.98], [7.99, 0.91, 8.48], [8.66, 9.56, 4.14], [10.96, 1.16, 9.19], [6.25, 3.07, 7.98], [0.04, 10.22, 3.72]]}}, "density": {"method": "The volume that VASP's r²SCAN+rVV10 gave after the learned potential's quench.", "known_error": "It was 4% from the measured density (root mean square) in 45 oxide glasses and dense films.", "g_per_cm3": 2.44}, "thermal_conductivity": {"method": "Calculated by the harmonic theory of Allen and Feldman, in r²SCAN+rVV10 without spin, by our plane-wave PAW DFT code. That relaxed the cell's atoms again at its volume, to 0.003 eV/Å, and found its force constants by perturbation theory, at 500 eV and Γ. They were interpolated to 4×4×4 wavevectors, with the long-ranged forces of the Born charges. A mode's diffusivity sums its couplings to the others by the heat flux, and we gave that sum's delta function a Gaussian's standard deviation of 1.5 meV, which is four spacings of the lower half of the modes. The modes have Bose–Einstein statistics, and the structure is frozen at every temperature. Anharmonicity, the long free paths of sound waves, any electrons' heat and a film's interfaces are left out.", "known_error": "It usually reads low, and it failed its check on films. For about 55 bulk oxide glasses at room temperature, it gave a median 0.8 of the measured value, and 0.65 to 1.1 for eight in ten. About a quarter of those were measured as diffusivities, which we multiplied by our own heat capacities. For 19 oxide and nitride films the median was 0.8 too, but that range was 0.5 to 1.6, and it predicted the changes between one laboratory's films no better than assuming none. In–Zn and In–Ga–Zn oxides read 0.45 to 0.75, and no oxide of Hf or Zr could be checked. Other temperatures are nearly unchecked, and the cold values can be much lower still, as Si₃N₄'s was at 100 K.", "at_300_k_w_per_m_k": 0.89, "along_x_y_and_z_at_300_k_w_per_m_k": [0.922, 0.931, 0.819], "by_temperature_w_per_m_k": {"100 K": 0.452, "150 K": 0.624, "200 K": 0.741, "250 K": 0.826, "300 K": 0.89, "400 K": 0.98, "500 K": 1.04, "600 K": 1.08}}, "dielectric_response": {"method": "Perturbation theory in r²SCAN+rVV10 by our DFT code, on a shifted 2×2×2 mesh, with the ions' part from the harmonic modes at Γ. One soft mode can dominate that part in a cell.", "known_error": "These weren't themselves checked against measurements. In 356 oxide cells both constants were a median 2% above those of a method in VASP, whose static constant erred by about 25% against measured oxides. That one was 1.6 to 1.8 times too high for five of nine films with much La or Zr, and only 0.4 to 0.6 of the four highest measured constants, those of Nb₂O₅, SrTa₂O₆, LaLuO₃ and a bismuth borate.", "electronic_dielectric_constant": 2.22, "static_dielectric_constant": 3.96, "mean_born_charges_e": {"Ge": 3.13, "O": -1.6, "Si": 3.2}}, "run_times": ["r²SCAN+rVV10 relaxation, perturbation theory with a field and Allen–Feldman sums in our DFT code (99 atoms): 419 s on 16 vCPUs (AMD EPYC)."]}